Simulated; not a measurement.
{"formula": "CsAs4O6I", "space_group": "P6/mmm", "property": "effective masses", "method": {"name": "r²SCAN+rVV10 without spin–orbit coupling or phonons, as the bare bands' conductivity masses, averaged over each edge's carriers at 300 K", "program": "The DFT code and BoltzTraP2 26.3.1", "known_error": "In our tests against HSE06 with spin–orbit coupling, r²SCAN's mean masses were 8% off for the electrons of 12 semiconductors and 13% off for the holes of nine, which were mostly too light."}, "notes": ["A carrier's mass is the harmonic mean over directions.", "The distance to the next band is the least at one k-point, among the states within 0.1 eV of the edge.", "Spin–orbit coupling on its heavy atoms can change the masses markedly.", "Values are capped at 50 mₑ. A heavier mass is only rough, and the interpolation's noise can make it far too light.", "The remaining notes are on the crystal's structure and ground state.", "The gap in r²SCAN+rVV10 is typically 20 to 30% too narrow, by our tests."], "structure": {"cell": {"a": 5.3, "c": 9.621}, "sites": [["Cs", "1a", 0, 0, 0], ["As", "4h", "1/3", "2/3", 0.2981], ["O", "6i", 0.5, 0, 0.1973], ["I", "1b", 0, 0, 0.5]], "relaxed_in": "r²SCAN+rVV10", "starting_structure": "a calculated one, made by putting other elements into a structure from the Materials Project or the Crystallography Open Database and relaxing it with the learned potential PET-OMat"}, "values": {"electron_mass_mₑ": 0.45, "electron_masses_by_direction_mₑ": {"in the ab plane": 0.34, "along c": 1.1}, "electron_density_of_states_mass_mₑ": 0.47, "effective_density_of_conduction_states_at_300_K_per_cm3": 8.1e+18, "conduction_bottom_at": "Γ", "distance_to_the_next_conduction_band_eV": 0.1, "hole_mass_mₑ": 0.98, "hole_masses_by_direction_mₑ": {"in the ab plane": 0.66, "along c": "over 50"}, "hole_density_of_states_mass_mₑ": 3.5, "effective_density_of_valence_states_at_300_K_per_cm3": 1.7e+20, "valence_top_at": "L", "distance_to_the_next_valence_band_eV": 1.09}, "ground_state": {"method": "r²SCAN+rVV10", "program": "dft", "energy_above_hull_meV_per_atom": 0, "magnetic_order": "none"}, "notes_on_the_results": {"notes": ["Holes, whose edge lies at L: 0.66 mₑ in the ab plane and 59 along c, with a harmonic mean of 0.98. Their density-of-states mass, with all bands and valleys, is 3.53 mₑ. At the edge's own wavevector, the next band lies 1.36 eV lower. Among the states within 0.1 eV of the edge, that vertical distance falls to about 1.09 eV."]}, "run_times": {"this_property": ["r²SCAN+rVV10 single point with band energies (12 atoms, 75 k-points, bands at 30 k-points): 9 s on 4 vCPUs (AMD EPYC).", "r²SCAN+rVV10 single point with band energies, 4 runs (12 atoms, 75 k-points): from 8 s (bands at 158 k-points) to 14 s (bands at 320 k-points) on 16 vCPUs (AMD EPYC), summing to 43 s.", "BoltzTraP2, band interpolation and Boltzmann transport (12 atoms, 4 bands, 296 irreducible k-points): 4 s on 4 vCPUs (Intel Xeon).", "Together these used 12 vCPU-minutes."]}}